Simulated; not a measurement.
{"formula": "Ca2Au8Zn3Ga", "space_group": "C222", "property": "electric field gradients and quadrupole couplings", "method": {"name": "r²SCAN", "program": "dft", "known_error": "These runs use's own PAW data, which differ from the ground state's."}, "notes": ["The gradients are for atoms at rest. Vzz is the tensor's principal value of largest size. A coupling is the size of eQVzz/h, for the isotope's tabulated quadrupole moment Q (Stone, IAEA, INDC(NDS)-0833, 2021). A site's number counts its element's sites in the structure's order.", "Spin–orbit coupling is left out, which can move the gradients at and beside Au. In our tests it moved some heavy elements' by next to nothing, and Bi's in Bi₂Se₃ by over half."], "caution": "Some of these results are doubtful; see the notes after them.", "values": {"sites": {"Ca": {"Vzz_1e21_V_per_m2": 0.66, "asymmetry": 0.07, "isotope": "43Ca", "quadrupole_coupling_size_MHz": 0.654, "highest_NQR_line_MHz": 0.14}, "Au1": {"Vzz_1e21_V_per_m2": 15.0, "asymmetry": 0.15, "Vzz_axis": "along c (towards a neighbouring Ca)", "isotope": "197Au", "quadrupole_coupling_size_MHz": 199, "highest_NQR_line_MHz": 99.8}, "Au2": {"Vzz_1e21_V_per_m2": 14.7, "asymmetry": 0.6, "Vzz_axis": "along c (towards a neighbouring Ca)", "isotope": "197Au", "quadrupole_coupling_size_MHz": 195, "highest_NQR_line_MHz": 103}, "Au3": {"Vzz_1e21_V_per_m2": 15.5, "asymmetry": 0.41, "Vzz_axis": "along b (towards a neighbouring Ca)", "isotope": "197Au", "quadrupole_coupling_size_MHz": 205, "highest_NQR_line_MHz": 105}, "Zn1": {"Vzz_1e21_V_per_m2": -0.41, "asymmetry": 0.34, "isotope": "67Zn", "quadrupole_coupling_size_MHz": 1.21, "highest_NQR_line_MHz": 0.354}, "Zn2": {"Vzz_1e21_V_per_m2": null}, "Zn3": {"Vzz_1e21_V_per_m2": null}, "Ga": {"Vzz_1e21_V_per_m2": -1.22, "asymmetry": 0.09, "isotope": "69Ga", "quadrupole_coupling_size_MHz": 5.03, "highest_NQR_line_MHz": 2.52}}}, "structure": {"cell": {"a": 5.316, "b": 9.829, "c": 9.823}, "sites": [["Ca", "4k", 0.25, 0.25, 0.7511], ["Au", "4k", 0.25, 0.25, 0.0501], ["Au", "4k", 0.25, 0.25, 0.4508], ["Au", "8l", 0.2496, 0.4507, 0.2488], ["Zn", "2a", 0, 0, 0], ["Zn", "2b", 0, 0.5, 0], ["Zn", "2c", 0.5, 0, 0.5], ["Ga", "2d", 0, 0, 0.5]], "relaxed_in": "r²SCAN", "starting_structure": "a calculated one, made by putting other elements into a structure from the Materials Project or the Crystallography Open Database and relaxing it with the learned potential PET-OMat"}, "ground_state": {"method": "r²SCAN", "program": "dft", "energy_above_hull_meV_per_atom": 18, "magnetic_order": "none"}, "notes_on_the_results": {"notes": ["In 10²¹ V/m², Vzz comes out as −0.52 (asymmetry 0.08) at Zn2 and −0.19 (asymmetry 0.68) at Zn3. That isn't given as a value, since it changes much with the k-points.", "By Löwdin's projections in the DFT code, Au1's d orbitals hold 9.75 electrons, and dxy + dx²−y² − (dxz + dyz)/2 − dz² is 0.00, with z along the axis of Vzz; Au2's d orbitals hold 9.71 electrons, and dxy + dx²−y² − (dxz + dyz)/2 − dz² is −0.03, with z along the axis of Vzz; Au3's d orbitals hold 9.73 electrons, and dxy + dx²−y² − (dxz + dyz)/2 − dz² is −0.01, with z along the axis of Vzz. These counts move charge from anions to cations, so they compare only between sites with like neighbours, and to about 0.03 electron. A positive imbalance makes Vzz more positive, but uneven p orbitals, which aren't counted, often outweigh it.", "The gradient at Au1, Au2 and Au3 is less sure than the known error says. Those of linear gold(I) were 11 to 38% too small, and those of square-planar gold(III) up to 1.9 mm/s off, most of all where the measured one is near zero.", "At Ca, Zn1 and Ga, a coarser mesh of k-points may change the gradient by up to a quarter, or by 0.04 × 10²¹ V/m² where it is small."]}, "run_times": {"this_property": ["r²SCAN single point with electric field gradients (14 atoms, 800 k-points): 4.1 min on 4 vCPUs (Intel Xeon).", "r²SCAN single point with electric field gradients on a coarser k-mesh as a check (14 atoms, 384 k-points): 75 s on 4 vCPUs (Intel Xeon).", "r²SCAN single point (14 atoms, 384 k-points): 44 s on 16 vCPUs (Intel Xeon).", "Together these used 33 vCPU-minutes."]}}